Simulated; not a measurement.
{"formula": "Ba2Pd6AuSb", "space_group": "C2/m", "property": "Mössbauer parameters", "of": {"nucleus": "197Au"}, "method": {"name": "r²SCAN", "program": "dft", "known_error": "Those of linear gold(I) were 11 to 38% too small, and those of square-planar gold(III) up to 1.9 mm/s off, most of all where the measured one is near zero."}, "notes": ["Spin–orbit coupling is left out, which can move the gradients at and beside Au and Sb. In our tests it moved some heavy elements' by next to nothing, and Bi's in Bi₂Se₃ by over half.", "The line was fitted to shifts from −1.47 to +2.45 mm/s, so one outside that range may be further off."], "structure": {"cell": {"a": 12.654, "b": 5.586, "c": 8.992, "beta": 133.03}, "sites": [["Ba", "4i", 0.2674, 0, 0.8081], ["Pd", "4i", 0.2483, 0, 0.4025], ["Pd", "8j", 0.0153, 0.2412, 0.2771], ["Au", "2a", 0, 0, 0], ["Sb", "2d", 0, 0.5, 0.5]], "relaxed_in": "r²SCAN", "starting_structure": "a calculated one from the Alexandria database"}, "values": {"sites": {"Au": {"isomer_shift_mm_per_s": null, "quadrupole_splitting_mm_per_s": -4.46, "Vzz_1e21_V_per_m2": -41.6, "asymmetry": 0.24, "Vzz_axis": "at 34° to its shortest bond (to Pd)"}}}, "ground_state": {"method": "r²SCAN", "program": "dft", "energy_above_hull_meV_per_atom": 42, "magnetic_order": "none"}, "notes_on_the_results": {"notes": ["The parameters are for atoms at rest. Velocities are for the γ ray of 77.3 keV. The splitting has the sign of eQVzz, for the ground level's tabulated quadrupole moment Q of +547 mb (Stone, IAEA, INDC(NDS)-0833, 2021).", "At Au the isomer shift comes out as +4.33 mm/s.", "By Löwdin's projections in the DFT code, Au's d orbitals hold 9.68 electrons, and dxy + dx²−y² − (dxz + dyz)/2 − dz² is +0.07, with z along the axis of Vzz. These counts move charge from anions to cations, so they compare only between sites with like neighbours, and to about 0.03 electron. A positive imbalance makes Vzz more positive, but uneven p orbitals, which aren't counted, often outweigh it.", "The isomer shift is against a source in Pt, from the density at the nucleus by a straight line that is fitted to the measured shifts of 12 sites. It misses those by nearly a fifth of their range, so the shift isn't given as a value."]}, "run_times": {"this_property": ["r²SCAN single point with electric field gradients (10 atoms, 1,944 k-points): 92 s on 16 vCPUs (Intel Xeon).", "r²SCAN single point with electric field gradients on a coarser k-mesh as a check (10 atoms, 864 k-points): 73 s on 16 vCPUs (Intel Xeon).", "r²SCAN single point (10 atoms, 384 k-points): 14 s on 16 vCPUs (AMD EPYC).", "Together these used 48 vCPU-minutes."]}}